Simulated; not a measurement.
{"formula": "Li4TaNb3O12", "space_group": "R3", "property": "surface energy and band edges", "of": {"face": "(1 0 -1 4)", "terminations": ["4 Li, with 4 O at 0.34 Å beneath it as cut", "4 O, with TaNb3 at 0.63 Å beneath it as cut"]}, "method": {"name": "r²SCAN on a slab", "program": "dft"}, "notes": ["The cut breaks 21.3 Li–O (2.04 to 2.26 Å), 5.3 Nb–O (2.12 Å) and 1.8 Ta–O (2.11 Å) bonds per nm², for the two new faces together.", "The slab's two sides differ, so its energy and stress are their means, and any pair of numbers is in the order of the terminations.", "The slab is bare and stoichiometric. A learned potential (PET-OMat) chose its cut.", "The values leave out spin–orbit coupling.", "The remaining notes are on the crystal's structure and ground state.", "In a wide-gap oxide of Ti, V, Nb, Ta, Mo or W, the gap in r²SCAN is typically 0 to 15% below the measured edge of absorption, by our tests."], "caution": "Some of these results are doubtful; see the notes after them.", "structure": {"cell": {"a": 5.137, "c": 27.725}, "sites": [["Li", "3a", 0, 0, 0], ["Li", "3a", 0, 0, 0.248], ["Li", "3a", 0, 0, 0.4984], ["Li", "3a", 0, 0, 0.7486], ["Ta", "3a", 0, 0, 0.3573], ["Nb", "3a", 0, 0, 0.1076], ["Nb", "3a", 0, 0, 0.6077], ["Nb", "3a", 0, 0, 0.8577], ["O", "9b", 0.0099, 0.3783, 0.4732], ["O", "9b", 0.0105, 0.6318, 0.723], ["O", "9b", 0.0101, 0.6316, 0.2232], ["O", "9b", 0.0108, 0.3799, 0.9732]], "relaxed_in": "r²SCAN", "starting_structure": "an ordered model of a disordered alloy, made by putting other elements into a structure from the Materials Project or the Crystallography Open Database and relaxing it with the learned potential PET-OMat", "slab": {"atoms": 100, "thickness_A": 18.7, "surface_cell": {"a": 5.14, "b": 10.98, "gamma": 90.0}}}, "values": {"mean_surface_energy_J_per_m2": null, "ionisation_energy_eV": null, "electron_affinity_eV": null}, "ground_state": {"method": "r²SCAN", "program": "dft", "energy_above_hull_meV_per_atom": 1, "magnetic_order": "none"}, "notes_on_the_results": {"notes": ["As cut, the slab has an electric field inside, from a polar cut or from charge that passes between its sides, and it wasn't relaxed. Another termination of this face needn't have one. Such a field tilts a slab's levels, and makes its energy depend on its thickness. So its figures are unreliable, and none is given as a value."], "on_the_method": {"known_error": "None applies, since it gives no value."}}, "run_times": {"this_property": ["The learned potential PET-OMat, first guess at the structure, which DFT may not use (20 atoms): 8 s on 4 vCPUs (AMD EPYC).", "The learned potential PET-OMat, screening and relaxations of candidate slabs, 7 runs: from 10 s (at most 128 atoms) to 15 min (at most 128 atoms, 14 faces) on 16 vCPUs, summing to 38 min.", "r²SCAN single point, 28 runs: from 15 s (40 atoms, 36 k-points) to 9.5 min (200 atoms, 36 k-points, cell with vacuum) on 16 vCPUs (AMD EPYC), summing to 57 min.", "r²SCAN single point, 5 runs (20 atoms): from 17 s (56 k-points) to 29 s (90 k-points) on 4 vCPUs (AMD EPYC), summing to 1.8 min.", "r²SCAN relaxation in a fixed cell, 8 runs (4 k-points, cell with vacuum): from 56 s (100 atoms, 9 steps) to 9.3 min (220 atoms, 21 steps) on 16 vCPUs (AMD EPYC), summing to 24 min.", "r²SCAN single point with band energies, 4 runs (cell with vacuum): from 3.5 min (140 atoms, 9 k-points, bands at 17 k-points) to 5.7 min (220 atoms, 4 k-points, bands at 14 k-points) on 16 vCPUs (AMD EPYC), summing to 17 min.", "r²SCAN single point with band energies (20 atoms, 32 k-points, bands at 1 k-point): 7 s on 4 vCPUs (AMD EPYC).", "HSE06 single point with band energies (20 atoms, 32 k-points, bands at 6 k-points): 30 s on 16 vCPUs (AMD EPYC).", "HSE06 single point, 4 runs (cell with vacuum): from 22 min (100 atoms, 4 k-points) to 77 min (140 atoms, 3 k-points) on 32 vCPUs, summing to 3.2 h.", "Together these used 140 vCPU-hours.", "These runs were for 8 cuts of its faces together."]}}